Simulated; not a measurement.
{"formula": "Sr3TiO5", "space_group": "I4/mcm", "property": "relaxed structure and formation energy", "method": {"name": "r²SCAN", "program": "dft", "known_error": "On oxides and halides in our tests, it missed measured formation enthalpies by 0.07 eV per atom and volumes by 1% on average. Its competing phases and elements may have used any of our builds. Put on one zero, their energies agreed within 0.13 meV per atom in nine of ten, but about one magnetic run in fifty ended in another state."}, "notes": ["A learned potential took the relaxation's first steps, and DFT finished it. No distortion of lower symmetry was looked for, except any that an order of spins or orbitals brings, so the crystal may be unstable against one.", "The hull is built from a list of measured and predicted phases of these elements, in the same method. Most of those were relaxed by a learned potential and then loosely by DFT, which in a few left the potential's cell as it was.", "In our tests the cohesive energies of 22 transition metals missed by 0.4 eV per atom on average, and a compound carries its elements' errors in proportion.", "A label such as Sr1 counts that element's sites, in the structure's order.", "The formation energy is relative to fcc Sr (ferromagnetic in r²SCAN, unlike the real metal; the moments lower that metal by about 8 meV per Sr atom), ω-Ti (lower in r²SCAN than its usual form) and O₂ molecules.", "Our list of phases has no other structure of this formula, so none was compared.", "In a wide-gap oxide of Ti, V, Nb, Ta, Mo or W, the gap in r²SCAN is typically 0 to 15% below the measured edge of absorption, by our tests."], "structure": {"cell": {"a": 6.897, "c": 11.448}, "sites": [["Sr", "4a", 0, 0, 0.25], ["Sr", "8h", 0.1791, 0.6791, 0], ["Ti", "4b", 0, 0.5, 0.25], ["O", "4c", 0, 0, 0], ["O", "16l", 0.1453, 0.6453, 0.3474]], "relaxed_in": "r²SCAN", "before_relaxation": {"source": "a calculated one from the Alexandria database", "space_group": "I4/mcm", "cell": {"a": 6.98, "c": 11.551}, "sites": [["Sr", "4a", 0, 0, 0.25], ["Sr", "8h", 0.1813, 0.6813, 0], ["Ti", "4b", 0, 0.5, 0.25], ["O", "4c", 0, 0, 0], ["O", "16l", 0.1451, 0.6451, 0.3473]]}}, "values": {"formation_energy_eV_per_atom": -3.199, "energy_above_hull_meV_per_atom": 64, "cohesive_energy_eV_per_atom": 5.9, "band_gap_eV": 3.47, "gap_is_direct": true, "least_direct_gap_eV": 3.47, "density_g_per_cm3": 4.77, "volume_Å3_per_atom": 15.13, "magnetic_order": "none", "dimensions_of_bonding": 3, "is_polar": false, "nearest_neighbours_Å": {"Ti–O": 1.8, "Sr–O": 2.45}, "neighbours": {"Sr1": "10 O (2 at 2.86 and 8 at 2.87 Å)", "Sr2": "8 O (2 at 2.45, 2 at 2.53 and 4 at 2.85 Å)", "Ti": "4 O at 1.80 Å [TiO₄ tetrahedron, angles 104 to 112°]", "O1": "6 Sr (4 at 2.53 and 2 at 2.86 Å)", "O2": "1 Ti at 1.80 Å and 5 Sr (1 at 2.45, 2 at 2.85 and 2 at 2.87 Å)"}, "shortest_distances_of_other_pairs_Å": {"Sr–Ti": 3.35, "Sr–Sr": 3.49}, "lowest_mixture_of_other_formulas": [{"formula": "Sr2TiO4", "space_group": "I4/mmm", "share_of_atoms": 0.778, "formation_energy_eV_per_atom": -3.346, "structure_is_from": "the Materials Project"}, {"formula": "SrO", "space_group": "Fm-3m", "share_of_atoms": 0.222, "formation_energy_eV_per_atom": -2.976, "structure_is_from": "the Materials Project"}], "energy_above_that_mixture_meV_per_atom": 64}, "notes_on_the_results": {"notes": ["Through its 10 O, Sr1 shares faces with 8 Sr, edges with 4 Sr and 4 Ti, and corners with 10 Sr. Through its 8 O, Sr2 shares faces with 9 Sr, edges with 2 Ti, and corners with 6 Sr and 2 Ti. Through its 4 O, Ti shares edges with 8 Sr, and corners with 4 Sr.", "The relaxed crystal is itself among the listed phases, one from Alexandria.", "No moments survive from a start with parallel spins.", "The band gap is direct, at the zone-boundary point k = (0.5, 0.5, 0). The valence bands are as high at the zone-boundary point k = (0, 0, 1), to within 0.01 eV. Here k is in the reciprocal axes of the conventional cell."]}, "run_times": {"relaxation_and_ground_state": ["The learned potential PET-MAD, first guess at the structure, which DFT may not use (18 atoms): 14 s on 4 vCPUs (AMD EPYC).", "r²SCAN single point, 2 runs (18 atoms): 14 s (144 k-points) and 22 s (32 k-points, spin-polarised) on 4 vCPUs (AMD EPYC).", "r²SCAN relaxation (18 atoms, 32 k-points, 5 steps): 13 s on 4 vCPUs (AMD EPYC).", "r²SCAN single point with band energies, 4 runs (18 atoms, 32 k-points): from 11 s (bands at 23 k-points) to 17 s (bands at 17 k-points) on 4 vCPUs (AMD EPYC), summing to 54 s.", "Together these used 7.8 vCPU-minutes."]}}